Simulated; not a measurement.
{"formula": "BiAlGeO5", "space_group": "Pbam", "property": "effective masses", "method": {"name": "r²SCAN without spin–orbit coupling or phonons, as the bare bands' conductivity masses, averaged over each edge's carriers at 300 K", "program": "The DFT code and BoltzTraP2 26.3.1", "known_error": "Without spin–orbit coupling, masses in compounds of Tl, Pb, Bi, Po or At can be far off, and in our tests on two lead chalcogenides were about four times the measured ones or more."}, "notes": ["A carrier's mass is the harmonic mean over directions.", "The distance to the next band is the least at one k-point, among the states within 0.1 eV of the edge.", "Spin–orbit coupling on its heavy atoms can change the masses markedly.", "Coordinates of k are in the reciprocal axes of the conventional cell.", "The remaining notes are on the crystal's structure and ground state.", "With spin–orbit coupling a gap in r²SCAN is usually too narrow, so it needn't be nearer the real one than the gap without."], "structure": {"cell": {"a": 7.456, "b": 8.382, "c": 5.747}, "sites": [["Bi", "4g", 0.1598, 0.3296, 0], ["Al", "4e", 0, 0, 0.2556], ["Ge", "4h", 0.121, 0.6425, 0.5], ["O", "4f", 0, 0.5, 0.2965], ["O", "4g", 0.1542, 0.0502, 0], ["O", "4h", 0.1527, 0.0744, 0.5], ["O", "8i", 0.1123, 0.7922, 0.2651]], "relaxed_in": "r²SCAN", "starting_structure": "a guess, made by putting other elements into another crystal's structure, and relaxing or resizing it with learned potentials"}, "values": {"electron_mass_mₑ": 0.55, "electron_masses_by_direction_mₑ": {"along a": 0.45, "along c": 0.48, "along b": 0.89}, "electron_density_of_states_mass_mₑ": 0.57, "effective_density_of_conduction_states_at_300_K_per_cm3": 1.1e+19, "conduction_bottom_at": "zone-boundary point k = (0, 0, 0.5)", "distance_to_the_next_conduction_band_eV": 1.16, "hole_mass_mₑ": 1.4, "hole_masses_by_direction_mₑ": {"along b": 1.1, "along c": 1.2, "along a": 1.9}, "hole_density_of_states_mass_mₑ": 1.4, "effective_density_of_valence_states_at_300_K_per_cm3": 4e+19, "valence_top_at": "zone-boundary point k = (0, 0, 0.5)", "distance_to_the_next_valence_band_eV": 0.42}, "ground_state": {"method": "r²SCAN", "program": "dft", "energy_above_hull_meV_per_atom": 13, "magnetic_order": "none"}, "notes_on_the_results": {"notes": ["The remaining notes are on the crystal's structure and ground state.", "Without spin–orbit coupling, a wide gap in r²SCAN of an oxide of Bi is typically within about 10% of the measured edge of absorption."]}, "run_times": {"this_property": ["r²SCAN single point with band energies, 5 runs (32 atoms, 24 k-points): from 13 s (bands at 36 k-points) to 38 s (bands at 320 k-points) on 16 vCPUs (AMD EPYC), summing to 2.4 min.", "r²SCAN single point with band energies (32 atoms, 24 k-points, bands at 9 k-points): 17 s on 4 vCPUs (AMD EPYC).", "BoltzTraP2, band interpolation and Boltzmann transport (32 atoms, 3 bands, 268 irreducible k-points): 12 s on 4 vCPUs (AMD EPYC).", "Together these used 40 vCPU-minutes."]}}